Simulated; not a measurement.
{"material": "P4₂/mnm CrO₂(110) on Fm-3m Fe₃Si(110)", "family": "joints between two conductors", "design": {"substrate": "Fe3Si", "film": "CrO2", "fit": 1}, "method": "One abrupt interface between two stoichiometric slabs in vacuum, at 0 K, with the film strained to the substrate. Indices are on the axes of each space group's standard setting. Each crystal was relaxed beforehand in r²SCAN+rVV10 in VASP. The learned potential PET-MAD ranked its faces and endings, and with D3 chose the arrangement, and but for magnetic metals and some other magnets set the film's thinning and inner displacements and each slab's far face, which DFT holds as they are. r²SCAN+rVV10 in our DFT code (PAW, 480 eV, dipole correction) relaxed up to 6 Å on each side of the interface, and the same atoms of each slab alone, for up to three pairs of endings. The values are those of the pair with the highest work of separation less the cost of its two cuts, which is the potential's less what the bare slabs gain in DFT.", "check_against_measurements": {"summary": "The works were compared with published values for 30 pairs. The 6 pairs of solid elements, whose values rest on estimated surface energies, were 0.27 J/m² off (root mean square), but the 24 of a metal on a carbide, nitride or boride, mostly measured as liquid drops and then raised by 28% (the median by which the solid metals' calculated surface energies exceed their liquids' measured surface tensions), were 1.3 J/m² too high on average, and their differences hardly beat predicting none (1.15 against 1.26 J/m²). The work functions of 41 faces, nearly all of elements, were 0.31 eV off, and 0.11 eV too low on average. Works between other compounds, and the distance, are unchecked. About a fifth of the library was added after this comparison: most of its magnets, ordered alloys and semimetals, every crystal of over 24 atoms, and those with Pr, Nd or a noble gas.", "properties": {"work of separation": {"bar": "missed, with an error in a change of 1.18 J/m², against a bar of 0.45 and 1.44 for predicting no change", "least_change_taken_as_resolved": "1.45 J/m²"}, "contact potential": {"bar": "missed, with an error in a change of 0.41 eV, against a bar of 0.30 and 0.82 for predicting no change", "least_change_taken_as_resolved": "0.45 eV"}}}, "warnings": ["r²SCAN often makes a magnetic metal's moments too large, as it may Fe₃Si's.", "r²SCAN often makes a magnetic metal's moments too large, as it may CrO₂'s.", "Only one relative direction of the two magnets' spins was tried, with their net moments parallel.", "Nothing tests how far the two crystals would react in time, or whether this interface could be grown. Other faces, endings or oxygen contents can give very different values."], "caution": "Some of these results are doubtful; see the notes after them.", "substrate": {"formula": "Fe3Si", "space_group": "Fm-3m", "lattice_lengths_A": [5.609, 5.609, 5.609], "face": "(110)", "cells_in_the_ending": 1, "outer_planes_before_relaxing": "Fe₃Si, Fe₃Si at 2.0 Å", "on_the_relaxed_bare_face": "each element's outermost atom lies at a depth of 0.0 Å for Fe and 0.1 Å for Si", "bare_work_function_eV": 4.83}, "film": {"formula": "CrO2", "space_group": "P4_2/mnm", "lattice_lengths_A": [4.406, 4.406, 2.914], "face": "(110)", "cells_in_the_ending": 1, "outer_planes_before_relaxing": "O, Cr₂O₂ at 1.2 Å, O at 2.5 Å", "on_the_relaxed_bare_face": "each element's outermost atom lies at a depth of 0.0 Å for O and 0.9 Å for Cr", "note": "The lattice lengths are the unstrained crystal's, and the bare levels the strained film's.", "bare_work_function_eV": 6.05}, "fit": "4 cells of CrO₂(110) on 3 of Fe₃Si(110), with [001] along [001], in 66.7 Å² and 168 atoms; the film is strained by −3.8% and −4.5% in the plane and +4.6% along its normal", "values": {"work_of_separation_J_per_m2": 3.27, "shortest_distance_across_A": 1.71, "contact_potential_eV": 1.23}, "standard_errors": {}, "definitions": {"work_of_separation_J_per_m2": "The energy to part the interface into two relaxed slabs, with the film still strained.", "shortest_distance_across_A": "The shortest distance between an atom of the substrate and one of the film.", "contact_potential_eV": "The film's work function less the substrate's, on the bare faces that join."}, "search": ["the learned potential PET-MAD, with D3's dispersion, relaxed 32 placings, and has a work of separation of 2.56 J/m² for this one", "Fe₃Si ends, before relaxing and in one cell of its face, in Fe₃Si, Fe₃Si at 2.0 Å", "CrO₂ ends, before relaxing and in one cell of its face, in O, Cr₂O₂ at 1.2 Å, O at 2.5 Å", "the potential has no spin, and was given Cr in place of Fe and V in place of Cr", "in the search, magnetic Fe₃Si kept its bulk's structure throughout", "in the search, magnetic CrO₂ kept its bulk's structure throughout"], "other_endings": [], "bonding": "shortest distance across 1.71 Å (O–Si, the film's atom first); contacts within 1.17 times their covalent radii and 0.7 Å of both atoms' shortest: O–Si 3.0 per nm² at 1.71 Å, O–Fe 24.0 per nm² at 1.87–2.31 Å, Cr–Fe 7.5 per nm² at 2.87–3.15 Å", "magnetism": ["bulk Fe₃Si is ferromagnetic, with 2.1 to 2.6 µB on Fe and 6.5 µB for each formula unit, which came lowest from 10 collinear starts in VASP's r²SCAN before it was relaxed, by 89 meV for each magnetic atom; longer and non-collinear orders weren't tried, and the real crystal's may differ", "in our DFT code's spheres, which differ from VASP's, its magnetic atoms nearest the interface have 2.5 to 2.9 µB on Fe, against 2.7 to 2.8 µB on Fe at the bare face; inside the slab they have 2.1 to 2.7 µB on Fe", "bulk CrO₂ is ferromagnetic, with 2.3 µB on Cr and 2.0 µB for each formula unit, which came lowest from 7 collinear starts in VASP's r²SCAN before it was relaxed, by 91 meV for each magnetic atom; longer and non-collinear orders weren't tried, and the real crystal's may differ", "in our DFT code's spheres, which differ from VASP's, its magnetic atoms nearest the interface have 2.0 to 2.1 µB on Cr, against 0.6 to 1.8 µB on Cr at the bare face; inside the slab they have 1.7 to 1.8 µB on Cr", "with spins started as in the bulk, the joined cell has 198.2 µB, and its parts 191.3"], "moments_of_the_structures_atoms_bohr_magnetons": [2.83, 2.66, 2.66, -0.11, 2.65, 2.14, 2.14, -0.09, 2.65, 2.15, 2.15, -0.09, 2.68, 2.23, 2.23, -0.08, 2.73, 2.01, 2.01, -0.07, 2.67, 2.85, 2.85, -0.03, 2.83, 2.66, 2.66, -0.11, 2.65, 2.14, 2.14, -0.09, 2.65, 2.08, 2.08, -0.09, 2.63, 2.24, 2.24, -0.07, 2.73, 1.95, 1.95, -0.07, 2.61, 2.86, 2.86, -0.08, 2.82, 2.66, 2.66, -0.11, 2.65, 2.13, 2.13, -0.09, 2.66, 2.14, 2.14, -0.09, 2.68, 2.19, 2.19, -0.08, 2.72, 2.0, 2.0, -0.08, 2.67, 2.48, 2.48, -0.03, -0.26, 2.03, 1.55, -0.06, -0.06, -0.1, -0.07, 1.84, 1.73, -0.07, -0.07, -0.1, -0.07, 1.85, 1.75, -0.04, -0.05, -0.06, -0.02, 1.98, 2.05, 0.02, 0.02, 0.05, -0.27, 2.03, 1.55, -0.06, -0.06, -0.1, -0.07, 1.84, 1.73, -0.07, -0.07, -0.1, -0.08, 1.86, 1.75, -0.04, -0.05, -0.05, -0.01, 2.07, 2.06, 0.01, 0.02, 0.05, -0.26, 2.03, 1.55, -0.06, -0.06, -0.1, -0.07, 1.84, 1.73, -0.07, -0.07, -0.1, -0.07, 1.85, 1.75, -0.04, -0.05, -0.06, -0.02, 1.96, 2.05, 0.02, 0.02, 0.15, -0.27, 2.03, 1.55, -0.06, -0.06, -0.1, -0.07, 1.84, 1.73, -0.07, -0.07, -0.1, -0.07, 1.85, 1.75, -0.04, -0.05, -0.05, -0.02, 2.11, 2.06, 0.01, 0.02, 0.15], "structure": {"cell_A": [[0.0, 5.609, 0.0], [-11.897, 0.0, 0.0], [0.0, 0.0, 38.4]], "symbols": "Fe Fe Fe Si Fe Fe Fe Si Fe Fe Fe Si Fe Fe Fe Si Fe Fe Fe Si Fe Fe Fe Si Fe Fe Fe Si Fe Fe Fe Si Fe Fe Fe Si Fe Fe Fe Si Fe Fe Fe Si Fe Fe Fe Si Fe Fe Fe Si Fe Fe Fe Si Fe Fe Fe Si Fe Fe Fe Si Fe Fe Fe Si Fe Fe Fe Si O Cr Cr O O O O Cr Cr O O O O Cr Cr O O O O Cr Cr O O O O Cr Cr O O O O Cr Cr O O O O Cr Cr O O O O Cr Cr O O O O Cr Cr O O O O Cr Cr O O O O Cr Cr O O O O Cr Cr O O O O Cr Cr O O O O Cr Cr O O O O Cr Cr O O O O Cr Cr O O O", "substrate_atoms": 72, "positions_from_the_learned_potential_A": [[-5.95, 2.8, 7.31], [-7.93, 4.21, 7.31], [-7.93, 1.4, 7.31], [-5.95, 0.0, 7.31], [-7.93, 0.0, 9.3], [-5.95, 1.4, 9.3], [-5.95, 4.21, 9.3], [-7.93, 2.8, 9.3], [-5.95, 2.8, 11.28], [-7.93, 4.21, 11.28], [-7.93, 1.4, 11.28], [-5.95, 5.61, 11.28], [-7.93, 0.0, 13.26], [-5.95, 1.4, 13.26], [-5.95, 4.21, 13.26], [-7.93, 2.8, 13.26], [-5.95, 2.8, 15.24], [-7.93, 4.21, 15.24], [-7.93, 1.4, 15.24], [-5.95, 0.0, 15.24], [-7.93, 0.0, 17.23], [-5.95, 1.4, 17.23], [-5.95, 4.21, 17.23], [-7.93, 2.8, 17.23], [-1.98, 2.8, 7.31], [-3.97, 4.21, 7.31], [-3.97, 1.4, 7.31], [-1.98, 0.0, 7.31], [-3.97, 0.0, 9.3], [-1.98, 1.4, 9.3], [-1.98, 4.21, 9.3], [-3.97, 2.8, 9.3], [-1.98, 2.8, 11.28], [-3.97, 4.21, 11.28], [-3.97, 1.4, 11.28], [-1.98, 5.61, 11.28], [-3.97, 0.0, 13.26], [-1.98, 1.4, 13.26], [-1.98, 4.21, 13.26], [-3.97, 2.8, 13.26], [-1.98, 2.8, 15.24], [-3.97, 4.21, 15.24], [-3.97, 1.4, 15.24], [-1.98, 0.0, 15.24], [-3.97, 0.0, 17.23], [-1.98, 1.4, 17.23], [-1.98, 4.21, 17.23], [-3.97, 2.8, 17.23], [-9.91, 2.8, 7.31], [0.0, 4.21, 7.31], [0.0, 1.4, 7.31], [-9.91, 0.0, 7.31], [0.0, 0.0, 9.3], [-9.91, 1.4, 9.3], [-9.91, 4.21, 9.3], [0.0, 2.8, 9.3], [-9.91, 2.8, 11.28], [0.0, 4.21, 11.28], [0.0, 1.4, 11.28], [-9.91, 5.61, 11.28], [0.0, 0.0, 13.26], [-9.91, 1.4, 13.26], [-9.91, 4.21, 13.26], [0.0, 2.8, 13.26], [-9.91, 2.8, 15.24], [0.0, 4.21, 15.24], [0.0, 1.4, 15.24], [-9.91, 0.0, 15.24], [0.0, 0.0, 17.23], [-9.91, 1.4, 17.23], [-9.91, 4.21, 17.23], [0.0, 2.8, 17.23], [-9.91, 2.94, 31.09], [-6.93, 2.94, 29.8], [-9.91, 4.35, 29.8], [-8.11, 4.35, 29.8], [-5.76, 4.35, 29.8], [-9.91, 2.94, 28.51], [-6.93, 2.94, 27.83], [-9.91, 2.94, 26.54], [-6.93, 4.35, 26.54], [-5.13, 4.35, 26.54], [-8.73, 4.35, 26.54], [-6.93, 2.94, 25.26], [-9.91, 2.94, 24.57], [-6.93, 2.94, 23.28], [-9.91, 4.35, 23.28], [-8.11, 4.35, 23.28], [-5.76, 4.35, 23.28], [-9.91, 2.94, 22.0], [-6.93, 2.94, 21.31], [-9.91, 2.94, 20.03], [-6.93, 4.35, 20.03], [-5.13, 4.35, 20.03], [-8.73, 4.35, 20.03], [-6.93, 2.94, 18.74], [-3.96, 2.94, 31.09], [-0.98, 2.94, 29.8], [-3.96, 4.35, 29.8], [-2.16, 4.35, 29.8], [-11.71, 4.35, 29.8], [-3.96, 2.94, 28.51], [-0.98, 2.94, 27.83], [-3.96, 2.94, 26.54], [-0.98, 4.35, 26.54], [-11.08, 4.35, 26.54], [-2.78, 4.35, 26.54], [-0.98, 2.94, 25.26], [-3.96, 2.94, 24.57], [-0.98, 2.94, 23.28], [-3.96, 4.35, 23.28], [-2.16, 4.35, 23.28], [-11.71, 4.35, 23.28], [-3.96, 2.94, 22.0], [-0.98, 2.94, 21.31], [-3.96, 2.94, 20.03], [-0.98, 4.35, 20.03], [-11.08, 4.35, 20.03], [-2.78, 4.35, 20.03], [-0.98, 2.94, 18.74], [-9.91, 0.14, 31.09], [-6.93, 0.14, 29.8], [-9.91, 1.54, 29.8], [-8.11, 1.54, 29.8], [-5.76, 1.54, 29.8], [-9.91, 0.14, 28.51], [-6.93, 0.14, 27.83], [-9.91, 0.14, 26.54], [-6.93, 1.54, 26.54], [-5.13, 1.54, 26.54], [-8.73, 1.54, 26.54], [-6.93, 0.14, 25.26], [-9.91, 0.14, 24.57], [-6.93, 0.14, 23.28], [-9.91, 1.54, 23.28], [-8.11, 1.54, 23.28], [-5.76, 1.54, 23.28], [-9.91, 0.14, 22.0], [-6.93, 0.14, 21.31], [-9.91, 0.14, 20.03], [-6.93, 1.54, 20.03], [-5.13, 1.54, 20.03], [-8.73, 1.54, 20.03], [-6.93, 0.14, 18.74], [-3.96, 0.14, 31.09], [-0.98, 0.14, 29.8], [-3.96, 1.54, 29.8], [-2.16, 1.54, 29.8], [-11.71, 1.54, 29.8], [-3.96, 0.14, 28.51], [-0.98, 0.14, 27.83], [-3.96, 0.14, 26.54], [-0.98, 1.54, 26.54], [-11.08, 1.54, 26.54], [-2.78, 1.54, 26.54], [-0.98, 0.14, 25.26], [-3.96, 0.14, 24.57], [-0.98, 0.14, 23.28], [-3.96, 1.54, 23.28], [-2.16, 1.54, 23.28], [-11.71, 1.54, 23.28], [-3.96, 0.14, 22.0], [-0.98, 0.14, 21.31], [-3.96, 0.14, 20.03], [-0.98, 1.54, 20.03], [-11.08, 1.54, 20.03], [-2.78, 1.54, 20.03], [-0.98, 0.14, 18.74]], "relaxed_positions_A": [[-5.95, 2.8, 7.31], [-7.93, 4.21, 7.31], [-7.93, 1.4, 7.31], [-5.95, 0.0, 7.31], [-7.93, 0.0, 9.3], [-5.95, 1.4, 9.3], [-5.95, 4.21, 9.3], [-7.93, 2.8, 9.3], [-5.95, 2.8, 11.28], [-7.93, 4.21, 11.28], [-7.93, 1.4, 11.28], [-5.95, 5.61, 11.28], [-7.94, -0.0, 13.27], [-5.96, 1.4, 13.26], [-5.96, 4.2, 13.26], [-7.94, 2.8, 13.28], [-5.96, 2.8, 15.29], [-7.93, 4.21, 15.29], [-7.93, 1.4, 15.29], [-5.96, -0.0, 15.24], [-8.06, -0.0, 17.13], [-5.83, 1.36, 17.46], [-5.83, 4.24, 17.46], [-8.05, 2.8, 17.13], [-1.98, 2.8, 7.31], [-3.97, 4.21, 7.31], [-3.97, 1.4, 7.31], [-1.98, 0.0, 7.31], [-3.97, 0.0, 9.3], [-1.98, 1.4, 9.3], [-1.98, 4.21, 9.3], [-3.97, 2.8, 9.3], [-1.98, 2.8, 11.28], [-3.97, 4.21, 11.28], [-3.97, 1.4, 11.28], [-1.98, 5.61, 11.28], [-3.97, -0.0, 13.2], [-1.98, 1.4, 13.26], [-1.98, 4.2, 13.26], [-3.97, 2.8, 13.2], [-1.98, 2.8, 15.29], [-3.97, 4.21, 15.12], [-3.97, 1.4, 15.12], [-1.98, -0.0, 15.24], [-3.97, 0.0, 16.93], [-2.1, 1.36, 17.47], [-2.1, 4.24, 17.47], [-3.97, 2.8, 16.94], [-9.91, 2.8, 7.31], [0.0, 4.21, 7.31], [0.0, 1.4, 7.31], [-9.91, 0.0, 7.31], [0.0, 0.0, 9.3], [-9.91, 1.4, 9.3], [-9.91, 4.21, 9.3], [0.0, 2.8, 9.3], [-9.91, 2.8, 11.28], [0.0, 4.21, 11.28], [0.0, 1.4, 11.28], [-9.91, 5.61, 11.28], [0.01, -0.0, 13.26], [-9.91, 1.41, 13.31], [-9.91, 4.2, 13.31], [0.01, 2.8, 13.27], [-9.92, 2.8, 15.3], [-0.01, 4.21, 15.27], [-0.01, 1.4, 15.27], [-9.92, -0.0, 15.35], [0.11, -0.0, 17.11], [-9.93, 1.44, 17.58], [-9.93, 4.17, 17.58], [0.11, 2.8, 17.1], [-9.89, 2.8, 30.96], [-6.92, 2.8, 29.67], [-9.89, 4.2, 29.67], [-8.09, 4.2, 29.67], [-5.74, 4.2, 29.67], [-9.89, 2.8, 28.39], [-6.92, 2.8, 27.7], [-9.89, 2.8, 26.41], [-6.92, 4.2, 26.41], [-5.12, 4.2, 26.41], [-8.72, 4.2, 26.41], [-6.92, 2.8, 25.13], [-9.89, 2.8, 24.44], [-6.92, 2.8, 23.27], [-9.89, 4.2, 23.22], [-8.1, 4.2, 23.19], [-5.74, 4.2, 23.2], [-9.9, 2.8, 21.89], [-6.92, 2.8, 21.28], [-9.89, 2.8, 20.1], [-6.93, 4.21, 20.1], [-5.13, 4.19, 19.65], [-8.73, 4.21, 19.68], [-6.98, 2.8, 18.46], [-3.94, 2.8, 30.96], [-0.97, 2.8, 29.67], [-3.94, 4.2, 29.67], [-2.14, 4.2, 29.67], [-11.69, 4.2, 29.67], [-3.94, 2.8, 28.39], [-0.97, 2.8, 27.7], [-3.94, 2.8, 26.41], [-0.97, 4.2, 26.41], [-11.07, 4.2, 26.41], [-2.77, 4.2, 26.41], [-0.97, 2.8, 25.13], [-3.94, 2.8, 24.44], [-0.97, 2.8, 23.26], [-3.94, 4.2, 23.21], [-2.15, 4.2, 23.17], [-11.69, 4.2, 23.21], [-3.95, 2.8, 21.88], [-0.91, 2.8, 21.27], [-3.94, 2.8, 20.08], [-0.94, 4.21, 20.09], [-11.04, 4.21, 19.6], [-2.74, 4.19, 19.68], [-0.94, 2.8, 18.45], [-9.89, -0.0, 30.96], [-6.92, -0.0, 29.67], [-9.89, 1.4, 29.67], [-8.09, 1.4, 29.67], [-5.74, 1.4, 29.67], [-9.89, -0.0, 28.39], [-6.92, -0.0, 27.7], [-9.89, -0.0, 26.41], [-6.92, 1.4, 26.41], [-5.12, 1.4, 26.41], [-8.72, 1.4, 26.41], [-6.92, -0.0, 25.13], [-9.89, -0.0, 24.44], [-6.92, -0.0, 23.28], [-9.89, 1.4, 23.22], [-8.1, 1.4, 23.19], [-5.74, 1.4, 23.2], [-9.9, -0.0, 21.89], [-6.91, -0.0, 21.28], [-9.89, -0.0, 20.11], [-6.93, 1.39, 20.1], [-5.13, 1.41, 19.65], [-8.73, 1.4, 19.68], [-6.88, -0.0, 18.59], [-3.94, -0.0, 30.96], [-0.97, -0.0, 29.67], [-3.94, 1.4, 29.67], [-2.14, 1.4, 29.67], [-11.69, 1.4, 29.67], [-3.94, -0.0, 28.39], [-0.97, -0.0, 27.7], [-3.94, -0.0, 26.41], [-0.97, 1.4, 26.41], [-11.07, 1.4, 26.41], [-2.77, 1.4, 26.41], [-0.97, -0.0, 25.13], [-3.94, -0.0, 24.44], [-0.97, -0.0, 23.28], [-3.94, 1.4, 23.21], [-2.15, 1.4, 23.17], [-11.69, 1.4, 23.21], [-3.95, -0.0, 21.88], [-0.92, -0.0, 21.27], [-3.94, -0.0, 20.07], [-0.94, 1.39, 20.09], [-11.04, 1.39, 19.6], [-2.74, 1.41, 19.68], [-1.04, -0.0, 18.58]], "largest_force_eV_per_A": 0.098}, "notes_on_the_results": {"warnings": ["Of CrO₂'s 32 moments, 2 collapsed in its slab alone. No other order was tried, and the values belong to those states."]}, "run_times": ["structure search with the learned potential PET-MAD and D3 (168 atoms): 98 s on 16 vCPUs (AMD EPYC).", "r²SCAN+rVV10 relaxation of a slab in our DFT code, 5 runs (72 to 168 atoms): 303 to 3,664 s each on 16 vCPUs (AMD EPYC, Intel Xeon).", "r²SCAN+rVV10 single point of a slab in our DFT code (168 atoms): 694 s on 60 vCPUs (Intel Xeon).", "r²SCAN+rVV10 single point of a slab in our DFT code, 2 runs (72 to 96 atoms): 281 to 288 s each on 16 vCPUs (AMD EPYC)."]}